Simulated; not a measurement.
{"formula": "HfZr3Au2", "space_group": "P4mm", "property": "relaxed structure and formation energy", "method": {"name": "r²SCAN", "program": "our DFT code", "known_error": "On alloys and other crystals with few anions or none in our tests, it missed measured formation enthalpies by 0.05 eV per atom and volumes by 1.5% on average. Its competing phases and elements may have used one too. Put on one zero, their energies agreed within 0.13 meV per atom in nine of ten, but about one magnetic run in fifty ended in another state."}, "notes": ["A learned potential took the relaxation's first steps, and DFT finished it. No distortion of lower symmetry was looked for, except any that an order of spins or orbitals brings, so the crystal may be unstable against one.", "The values with spin–orbit coupling rest on a further run, with no atom moved. All the others leave it out. In our tests on six compounds, our DFT code and VASP differed by 0.01 eV per atom on average in the coupling's effect on the formation energy.", "The hull is built from a list of measured and predicted phases of these elements, in the same method. Most of those were relaxed by a learned potential and then loosely by DFT, which in a few left the potential's cell as it was.", "In our tests the cohesive energies of 22 transition metals missed by 0.4 eV per atom on average, and a compound carries its elements' errors in proportion.", "The states at the Fermi level are averaged over about 0.1 eV.", "A label such as Zr1 counts that element's sites, in the structure's order.", "The formation energy is relative to hcp Hf, ω-Zr (lower in r²SCAN than its usual form) and fcc Au.", "Our list of phases has no other structure of this formula, so none was compared."], "structure": {"cell": {"a": 3.279, "c": 11.694}, "sites": [["Hf", "1a", 0, 0, 0], ["Zr", "1a", 0, 0, 0.3188], ["Zr", "1b", 0.5, 0.5, 0.5006], ["Zr", "1b", 0.5, 0.5, 0.8231], ["Au", "1a", 0, 0, 0.6601], ["Au", "1b", 0.5, 0.5, 0.1507]], "relaxed_in": "r²SCAN", "before_relaxation": {"source": "a guess, made by putting other elements into another crystal's structure, and relaxing or resizing it with learned potentials", "space_group": "P4mm", "cell": {"a": 3.292, "c": 11.628}, "sites": [["Hf", "1a", 0, 0, 0], ["Zr", "1a", 0, 0, 0.3209], ["Zr", "1b", 0.5, 0.5, 0.5003], ["Zr", "1b", 0.5, 0.5, 0.8247], ["Au", "1a", 0, 0, 0.6581], ["Au", "1b", 0.5, 0.5, 0.1524]]}}, "values": {"formation_energy_eV_per_atom": -0.456, "energy_above_hull_meV_per_atom": 1, "cohesive_energy_eV_per_atom": 5.5, "band_gap_eV": 0.0, "states_at_fermi_level_per_eV_per_atom": 0.4, "unenhanced_sommerfeld_coefficient_mJ_per_K2_per_mol_of_atoms": 0.95, "density_g_per_cm3": 11.18, "volume_Å3_per_atom": 20.95, "magnetic_order": "none", "formation_energy_with_spin_orbit_eV_per_atom": -0.476, "band_gap_with_spin_orbit_eV": 0.0, "states_at_fermi_level_with_spin_orbit_per_eV_per_atom": 0.41, "dimensions_of_bonding": 3, "is_polar": true, "nearest_neighbours_Å": {"Hf–Au": 2.91, "Zr–Au": 2.98}, "neighbours": {"Hf": "4 Au at 2.91 Å, 5 Zr (4 at 3.11 and 1 at 3.73 Å) and 4 Hf at 3.28 Å", "Zr1": "4 Au at 3.04 Å, 8 Zr (4 at 3.15 and 4 at 3.28 Å) and 1 Hf at 3.73 Å", "Zr2": "4 Au at 2.98 Å and 9 Zr (4 at 3.15, 4 at 3.28 and 1 at 3.77 Å)", "Zr3": "4 Au at 3.00 Å, 4 Hf at 3.11 Å and 5 Zr (4 at 3.28 and 1 at 3.77 Å)", "Au1": "8 Zr (4 at 2.98 and 4 at 3.00 Å) and 4 Au at 3.28 Å [cuboctahedron]", "Au2": "4 Hf at 2.91 Å, 4 Zr at 3.04 Å and 4 Au at 3.28 Å [cuboctahedron]"}, "lowest_mixture_of_other_formulas": [{"formula": "Zr2Au", "space_group": "I4/mmm", "share_of_atoms": 0.5, "formation_energy_eV_per_atom": -0.452, "structure_is_from": "the Materials Project"}, {"formula": "HfZrAu", "space_group": "I4mm", "share_of_atoms": 0.5, "formation_energy_eV_per_atom": -0.462, "structure_is_from": "OQMD"}], "energy_above_that_mixture_meV_per_atom": 1}, "notes_on_the_results": {"notes": ["The relaxed crystal is itself among the listed phases, one built by analogy with a form of HfZr₃Pd₂.", "No lower state came from starting with parallel spins."]}, "run_times": {"relaxation_and_ground_state": ["The learned potential PET-MAD, first guess at the structure, which DFT may not use (6 atoms): 9 s on 4 vCPUs (AMD EPYC).", "Our DFT code, r²SCAN single point, 5 runs (6 atoms): from 11 s (64 k-points, spin-polarised) to 24 s (726 k-points) on 4 vCPUs (AMD EPYC), summing to 88 s.", "Our DFT code, r²SCAN relaxation (6 atoms, 288 k-points, 6 steps): 30 s on 4 vCPUs (AMD EPYC).", "Our DFT code, r²SCAN single point with band energies (6 atoms, 392 k-points, bands at 164 k-points): 34 s on 4 vCPUs (AMD EPYC).", "Our DFT code, r²SCAN single point with density of states (6 atoms, 243 k-points, 1,944-point k-mesh for the density of states): 23 s on 4 vCPUs (AMD EPYC).", "Our DFT code, r²SCAN+SOC single point with density of states (6 atoms, 243 k-points, 1,944-point k-mesh for the density of states): 30 s on 16 vCPUs (AMD EPYC).", "Together these used 20 vCPU-minutes."]}}